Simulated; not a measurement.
{"formula": "VO2Te", "space_group": "C2/m", "property": "plasma frequency and Fermi velocity", "method": {"name": "r²SCAN+U+rVV10 (U = 1 eV on V)", "program": "The DFT code and BoltzTraP2 26.3.1", "known_error": "In our tests on 28 metals, its plasma frequencies missed the measured ones by 13% in the median and were mostly too high, most of all in the magnets Fe and FeSn, at 1.7 and 2.6 times the measured."}, "notes": ["BoltzTraP2 interpolated the bands from 6447 irreducible k-points. The sums over the Fermi surface are at 300 K, without spin–orbit coupling. The plasma frequency is Drude's, unscreened. All electrons are taken to have one mean free path λ, which isn't calculated. Correlations that make electrons heavier are left out.", "These figures depend on the U, and this method can leave a real Mott insulator metallic.", "These are the figures of the magnetic order that is given, and can change much with that order.", "The remaining notes are on the crystal's structure and ground state.", "r²SCAN+U+rVV10 can choose the wrong magnetic order, or give one to a crystal that really has none.", "A U can give moments to a compound with one d electron that really has none, as it does the metal SrVO₃, and VO₂, whose ions really pair.", "With a U, an order of the d orbitals can distort a crystal far more than it really does."], "caution": "The crystal's structure or ground state is in some doubt; see the notes after the results.", "structure": {"cell": {"a": 4.973, "b": 3.13, "c": 8.602, "beta": 106.71}, "sites": [["V", "2a", 0, 0, 0], ["O", "4i", 0.2698, 0, 0.8871], ["Te", "2d", 0, 0.5, 0.5]], "relaxed_in": "r²SCAN+U+rVV10 (U = 1 eV on V)", "starting_structure": "a calculated one from the Alexandria database"}, "values": {"plasma_frequency_eV": 7.17, "rms_fermi_velocity_1e5_m_per_s": 10.4, "resistivity_times_mean_free_path_1e-16_ohm_m2": 12.8, "lowest_plasma_frequency_eV": 0.28, "highest_plasma_frequency_eV": 9.37, "resistivity_times_mean_free_path_along_best_axis_1e-16_ohm_m2": 7.41, "resistivity_times_mean_free_path_along_worst_axis_1e-16_ohm_m2": null, "spin_polarisation_of_current_percent": 1}, "ground_state": {"method": "r²SCAN+U+rVV10", "program": "dft", "energy_above_hull_meV_per_atom": 303, "magnetic_order": "ferromagnetic", "kind_of_order_is_decided_in_this_method": false}, "notes_on_the_results": {"notes": ["The plasma frequency is 9.37 eV along a, 8.14 along b and 0.28 normal to the ab plane, with a root mean square of 7.17.", "The resistivity times λ is 7.41 × 10⁻¹⁶ Ω m² along a, 10.1 along b and 2700 normal to the ab plane, with a harmonic mean of 12.8. A product of over 999 isn't given as a value, since it is only rough, and the k-mesh's noise can make it far too low.", "The mean plasma frequency is 5.08 eV for the majority spin and 5.05 eV for the minority spin, which add in squares. In these sums the two spins have 0.18 and 0.11 states per eV and atom, with root-mean-square velocities of 9.32 and 12.1 × 10⁵ m/s. With one relaxation time, the current's spin polarisation is 1%, in favour of the majority spin.", "The remaining notes are on the crystal's structure and ground state.", "The crystal's relaxation moved far from the starting structure.", "The crystal's relaxation began in space group R-3m with 4 atoms in the primitive cell, and didn't keep that symmetry.", "The magnetic order is undecided, since the lowest states are too close to rank with confidence.", "The crystal comes out as a metal with its U, which suits insulators: a U favours moments, and an order of charges or orbitals that would open a gap can be missed."]}, "run_times": {"this_property": ["r²SCAN+U+rVV10 single point with band energies, 12 runs (4 atoms, 3,240 k-points, spin-polarised): from 18 s (bands at 326 k-points) to 32 s (bands at 1,248 k-points) on 16 vCPUs (AMD EPYC), summing to 5.0 min.", "BoltzTraP2, band interpolation and Boltzmann transport, 3 runs (4 atoms, 5 bands): from 15 s (326 irreducible k-points) to 38 s (2,496 irreducible k-points) on 4 vCPUs, summing to 70 s.", "BoltzTraP2, band interpolation and Boltzmann transport (4 atoms, 5 bands, 6,447 irreducible k-points): 2.2 min on 32 vCPUs (AMD EPYC).", "Together these used 2.6 vCPU-hours."]}}